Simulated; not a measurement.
{"formula": "C10H10CaO8S2", "space_group": "P-1", "property": "effective masses", "method": {"name": "r²SCAN+rVV10 without spin–orbit coupling or phonons, as the bare bands' conductivity masses, averaged over each edge's carriers at 300 K", "program": "The DFT code and BoltzTraP2 26.3.1", "known_error": "We have no test on bands as narrow as its holes', whose masses depend strongly on the functional, and whose real carriers often hop as small polarons, while in our tests the electrons' masses of 12 semiconductors were 8% off HSE06's."}, "notes": ["A carrier's mass is the harmonic mean over directions.", "The distance to the next band is the least at one k-point, among the states within 0.1 eV of the edge.", "Values are capped at 50 mₑ. A heavier mass is only rough, and the interpolation's noise can make it far too light.", "Coordinates of k are in the reciprocal axes of the conventional cell.", "The remaining notes are on the crystal's structure and ground state.", "The gap in r²SCAN+rVV10 is typically 20 to 30% too narrow, by our tests."], "values": {"electron_mass_mₑ": 2.4, "electron_masses_by_direction_mₑ": {"at 9° from b": 1.0, "at 11° from the normal to the bc plane": 3.9, "normal to the ab plane": "over 50"}, "electron_mass_within_layers_mₑ": 3.6, "electron_density_of_states_mass_mₑ": 3.5, "effective_density_of_conduction_states_at_300_K_per_cm3": 1.7e+20, "conduction_bottom_at": "zone-boundary point k = (0, 0, 0.5)", "distance_to_the_next_conduction_band_eV": 0.14, "hole_mass_mₑ": 7.3, "hole_masses_by_direction_mₑ": {"at 2° from [1−10]": 2.9, "at 4° from [110]": 16, "normal to the ab plane": "over 50"}, "hole_mass_within_layers_mₑ": 5.7, "hole_density_of_states_mass_mₑ": 6.7, "effective_density_of_valence_states_at_300_K_per_cm3": 4.4e+20, "valence_top_at": "zone-boundary point k = (0, 0, 0.5)", "distance_to_the_next_valence_band_eV": 0.08}, "structure": {"cell": {"a": 7.77, "b": 8.064, "c": 11.219, "alpha": 73.62, "beta": 82.95, "gamma": 84.25}, "sites": [["Ca", "2i", 0.2263, 0.2418, 0.0031], ["H", "2i", 0.0414, 0.9104, 0.1283], ["H", "2i", 0.0499, 0.7803, 0.6905], ["H", "2i", 0.067, 0.9234, 0.8541], ["H", "2i", 0.1438, 0.7676, 0.3099], ["H", "2i", 0.155, 0.9166, 0.4694], ["H", "2i", 0.3379, 0.5974, 0.8707], ["H", "2i", 0.3624, 0.2944, 0.6878], ["H", "2i", 0.3785, 0.4518, 0.4621], ["H", "2i", 0.4629, 0.2984, 0.3042], ["H", "2i", 0.503, 0.4687, 0.8674], ["C", "2i", 0.0204, 0.4476, 0.3467], ["C", "2i", 0.0297, 0.5405, 0.4363], ["C", "2i", 0.0442, 0.7134, 0.6201], ["C", "2i", 0.0959, 0.7063, 0.4052], ["C", "2i", 0.1031, 0.7901, 0.4949], ["C", "2i", 0.4023, 0.225, 0.618], ["C", "2i", 0.412, 0.3136, 0.4904], ["C", "2i", 0.442, 0.0492, 0.654], ["C", "2i", 0.4608, 0.227, 0.4014], ["C", "2i", 0.4953, 0.9535, 0.5649], ["O", "2i", 0.0161, 0.3055, 0.8585], ["O", "2i", 0.0516, 0.03, 0.1279], ["O", "2i", 0.0736, 0.4058, 0.1246], ["O", "2i", 0.2762, 0.5758, 0.1843], ["O", "2i", 0.2738, 0.8241, 0.8308], ["O", "2i", 0.3654, 0.0743, 0.8802], ["O", "2i", 0.377, 0.475, 0.8858], ["O", "2i", 0.4227, 0.1568, 0.1507], ["S", "2i", 0.0971, 0.536, 0.188], ["S", "2i", 0.4135, 0.9407, 0.8154]], "relaxed_in": "r²SCAN+rVV10", "starting_structure": "a measured one from the Crystallography Open Database"}, "ground_state": {"method": "r²SCAN+rVV10", "program": "dft", "energy_above_hull_meV_per_atom": 166, "magnetic_order": "none"}, "notes_on_the_results": {"notes": ["Electrons, whose edge lies at the zone-boundary point k = (0, 0, 0.5): 1.00 mₑ at 9° from b, 3.87 at 11° from the normal to the bc plane and 1100 normal to the ab plane, with a harmonic mean of 2.38. Within the layers the mass runs from 1.95 mₑ at 12° from [1−10] to 26.0 at 19° from c, with a harmonic mean of 3.63. Their density-of-states mass, with all bands and valleys, is 3.52 mₑ. At the edge's own wavevector, the next band lies 0.34 eV higher. Among the states within 0.1 eV of the edge, that vertical distance falls to about 0.14 eV.", "Holes, whose edge lies at the zone-boundary point k = (0, 0, 0.5): 2.90 mₑ at 2° from [1−10], 16.1 at 4° from [110] and 280 normal to the ab plane, with a harmonic mean of 7.31. Within the layers the mass runs from 2.90 mₑ along [1−10] to 120 at 7° from c, with a harmonic mean of 5.67, or 5.49 with the heavier counted as 50. Their density-of-states mass, with all bands and valleys, is 6.72 mₑ. At the edge's own wavevector, the next band lies 0.26 eV lower. Among the states within 0.1 eV of the edge, that vertical distance falls to about 0.08 eV."]}, "run_times": {"this_property": ["r²SCAN+rVV10 single point with band energies, 5 runs (62 atoms, 18 k-points): from 22 s (bands at 46 k-points) to 2.2 min (bands at 320 k-points) on 16 vCPUs (AMD EPYC), summing to 5.5 min.", "BoltzTraP2, band interpolation and Boltzmann transport (62 atoms, 4 bands, 565 irreducible k-points): 6 s on 4 vCPUs (AMD EPYC).", "Together these used 88 vCPU-minutes."]}}